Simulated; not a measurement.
{"formula": "EuOsRhB2", "space_group": "F222", "property": "Mössbauer parameters", "of": {"nucleus": "151Eu"}, "method": {"name": "r²SCAN", "program": "dft", "known_error": "In our tests its isomer shifts missed 26 measured ones by 1.3 mm/s on average, of a range of 14."}, "notes": ["The parameters are for atoms at rest. Velocities are for the γ ray of 21.54 keV. The coupling is eQVzz, for the ground level's tabulated quadrupole moment Q of +903 mb (Stone, IAEA, INDC(NDS)-0833, 2021). A site's number counts its element's sites in the structure's order.", "The isomer shift is against EuF₃, from the density at the nucleus by a straight line that is fitted to the measured shifts of 26 sites. It spreads the shifts of Eu(II) about half as widely again as they are measured. For Eu(III) it has held only in oxides and a fluoride. Beside Cl and Br, r²SCAN left that ion partly divalent, and its shift 4 mm/s too low. We haven't compared this nucleus's calculated couplings with measured ones.", "Spin–orbit coupling is left out, which can move the gradients at and beside Eu and Os. In our tests it moved some heavy elements' by next to nothing, and Bi's in Bi₂Se₃ by over half.", "The gradients are those of the magnetic state, whose order, uneven filling of the orbitals or slight distortion can give a site a gradient or an asymmetry that the structure's symmetry forbids.", "In a metal, Eu that is really trivalent or of intermediate valence can come out too nearly divalent, with a shift that is several mm/s too low.", "The remaining notes are on the crystal's structure and ground state.", "r²SCAN puts Eu's filled 4f levels too high, which narrows the gap of a compound of divalent Eu or closes it, and its volume can be 5% too small. It also binds trivalent Eu too weakly, by about 0.6 eV for each Eu atom beyond its usual error, in our test against measurement.", "r²SCAN can choose the wrong magnetic order in a metal."], "values": {"sites": {"Eu1": {"isomer_shift_mm_per_s": -6.9, "quadrupole_coupling_mm_per_s": 7.07, "Vzz_1e21_V_per_m2": 5.62, "asymmetry": 0.64, "Vzz_axis": "along c"}, "Eu2": {"isomer_shift_mm_per_s": -5.6, "quadrupole_coupling_mm_per_s": 8.57, "Vzz_1e21_V_per_m2": 6.82, "asymmetry": 0.79, "Vzz_axis": "along c"}}, "mean_isomer_shift_mm_per_s": -6.2}, "structure": {"cell": {"a": 6.317, "b": 9.244, "c": 10.258}, "sites": [["Eu", "4a", 0, 0, 0], ["Eu", "4c", 0.25, 0.25, 0.25], ["Os", "8g", 0, 0, 0.3651], ["Rh", "8h", 0.25, 0.25, 0.6168], ["B", "8f", 0, 0.3285, 0], ["B", "8i", 0.25, 0.5625, 0.25]], "relaxed_in": "r²SCAN", "starting_structure": "a guess, made by putting other elements into another crystal's structure, and relaxing or resizing it with learned potentials"}, "ground_state": {"method": "r²SCAN", "program": "dft", "energy_above_hull_meV_per_atom": 0, "magnetic_order": "ferromagnetic"}, "notes_on_the_results": {"notes": ["No hyperfine field is given, since in our tests at Eu and Gd its contact part was 3 to 8 times the whole measured field.", "The remaining notes are on the crystal's structure and ground state.", "Spin–orbit coupling takes the ground state's density of states at the Fermi level from 0.74 to 0.89 per eV per atom."]}, "run_times": {"this_property": ["r²SCAN single point with electric field gradients, 2 runs (10 atoms, spin-polarised): 1.8 min (2,880 k-points) and 2.1 min (1,215 k-points) on 16 vCPUs."]}}